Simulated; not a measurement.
{"reaction": "[HfF₃(OH)(H₂O)₂] + HF + H₂O ⇌ [HfF₄(H₂O)₄]", "what": "Exchange of hydroxide, oxide or water for HF, to give Hf(IV) with 4 × fluoride, at a net charge of 0", "ligand": {"name": "fluoride", "as_a_neutral_molecule": "HF", "SMILES_without_its_movable_protons,_and_with_its_donors_numbered": "[F-:1]"}, "about": "An equilibrium in water at 25 °C and infinite dilution, of the sort that decides what wet etches, cleans and polishes dissolve and keep in solution. A complex here has one central atom, and is given in its lowest form found, with whatever number of bound waters that has. Ions and ligands are crossed to fill series, so many of these species would really precipitate, polymerise or react further, or form too slowly to be seen, and none of that is considered.", "series": ["Exchange of hydroxide, oxide or water for HF, to give M(IV) with 4 × fluoride, at a net charge of 0", "Exchange of hydroxide, oxide or water for L, with a charge of 0, to give Hf(IV) with 4 × L, at a net charge of 0", "Exchange of hydroxide, oxide or water for HF, to give Hf(IV) with n × fluoride, at a net charge of 0", "Exchange of hydroxide, oxide or water for HF, to give Hf(IV) with 4 × fluoride, at a net charge of q"], "method": {"solvent": "There are two models of the water, both inside a continuum. The fuller one gives each solute 12 explicit outer waters, beyond any that are bound to its centre. The other has no outer waters. The continuum has no hydrogen bonds, and hydrates small or highly charged ions too weakly, so without outer waters a reaction that neutralises charge is often too favourable by many powers of ten.", "structures": "The learned potential OrbMol-v2, with a cheap continuum and corrections from DFT, searched the number of bound waters, the donors, the protons' places, the shape and the conformation. The lowest forms were then relaxed in B3LYP-D4 by PySCF, in C-PCM water with SMD's radii, with def2-SVP on H to F, def2-TZVP on heavier atoms (less the main groups' f functions), and diffuse functions on N, chalcogens and halogens. They were ranked by their free energy in ωB97M-V, the main method, less 8 kJ/mol for each bound water, which is our estimate of its gain from outer waters. The lowest was given outer waters, as were any close second and any likely form with one or two more bound waters, which may last only among outer ones. The lowest of those was then taken, by that method and the potential's vibrations, or by DFT's own where those were in doubt. It's used in every method. The model with no outer waters uses the form from which that cluster was begun, which needn't be its own lowest. Except under its clusters, a species is described below as it is with no outer waters.", "outer_waters": "The learned potential searched about 250 arrangements of the outer waters on that form, and B3LYP-D4 relaxed the whole of the likeliest cluster in which the solute keeps its protons and ligands. Its vibrations are from one-sided differences of DFT's forces, less the potential's estimate of their anharmonic error. A solute X has the chemical potential of X(H₂O)₁₂, less that of (H₂O)₁₂ at a twelfth of the liquid's concentration. One minimum so stands for the liquid's many arrangements. Bound waters may come off as it relaxes, which leaves more than 12 outer ones, and those further ones are subtracted at water's own chemical potential. The solute's conformation isn't searched again among the waters, so it may keep an inner hydrogen bond that they would really open. A free ligand, or an ion with only water's ligands, usually has the mean of two or three independent searches. Any CCSD(T) value with outer waters is ωB97M-V's, plus what CCSD(T) changes in the reaction without them, in which each proton is for this counted as H₃O⁺ less H₂O. There is none if a species has another form among the waters.", "free_energies": "All methods share the terms for nuclear motion: a rigid rotor with B3LYP-D4's unscaled harmonic vibrations, from differences of its forces, with Grimme's free-rotor entropy for modes under about 100 cm⁻¹. Small imaginary wavenumbers, which waters' nearly free turns often give, count as real. The terms include the spin's multiplicity and the symmetry number, which for a complex and its clusters is that of its donors on the nearest ideal polyhedron, halved if it's chiral and its ligand isn't. A linear complex has the whole molecule's, if that is larger. Other forms, conformers and orbital degeneracy aren't counted. Solutes are at 1 mol/L, and water is the pure liquid.", "stand_ins": "So it searched again, with a closed-shell element standing in for the centre, for the outer waters of [HfF₃(OH)(H₂O)₂], and for the outer waters of [HfF₄(H₂O)₄]. DFT relaxed both results with the real element, and the second was taken if it was clearly lower or a new form.", "energies": "Final energies are single points by PySCF, in the def2-TZVPD basis with density fitting, in SMD's continuum of water at 25 °C, with SMD18's radii for Br and I and at least 2 Å for each metal. Elements past Kr have def2's scalar-relativistic core potentials, and there is no other relativity, no spin–orbit coupling and no counterpoise correction. The second continuum is C-PCM, with 1.2 times the van der Waals radii (1.32 Å for H, and at least 2.4 Å for metals) and no surface tensions. The values in a vacuum are on the same structures. There most ions with two or more negative charges don't bind their last electrons, which only the basis holds in. CCSD(T) is a composite estimate of its basis limit in a vacuum, with ωB97M-V's solvation energy added: Hartree–Fock in quadruple zeta, MP2's correlation extrapolated from triple and quadruple zeta (both by PySCF), and Psi4's DLPNO-CCSD(T) less its local MP2 in triple zeta, with its normal cut-offs, but for a tight one on pairs and looser ones on triples. The bases are jun-cc-pV(n+d)Z for H, B to F and Al to Cl, cc-pwCVnZ for the d block, and aug-cc-pwCVnZ less its highest diffuse shell for the heavier p block, with core potentials from Cu on. The d block's outer cores and the heavier p block's d shells are correlated, and other cores are frozen. On 14 small reactions of ours, the local approximation was 0.014 eV (0.6% of their mean size) from canonical CCSD(T) on average, and at most 0.04 eV (3%), and bound every complex a little too weakly.", "water": "With outer waters, a water molecule's chemical potential is the step from (H₂O)₁₂ to (H₂O)₁₃, by the means of about 16 searches of each. Without them, it's that of one molecule in the continuum, at 55.34 mol/L.", "properties": "Charges, spins and Wiberg's bond orders are of ωB97M-V's orbitals in SMD, in intrinsic atomic orbitals that are built on the free atoms' Hartree–Fock orbitals. The frontier levels are that calculation's too, where the lowest empty one is often a diffuse state, and the dipole is about the centre of mass.", "tests": "Of 464 species that were searched again with twice the starts, 13 came out over 14 kJ/mol lower with outer waters, which is 2.5 powers of ten in a constant, and 13 as much higher. The largest fall was 25 kJ/mol. Of 925 searches of outer waters on ions that had several, 1 ended over 25 kJ/mol above their middle one, or the lower of two. Such a stray is left out, but wouldn't be noticed in a complex with a ligand, which nearly always has only one. In 189 reactions with no outer waters, ωB97M-V/def2-QZVPPD was 2.9 kJ/mol from the main method on average (4.2% of their free energies' mean size). In 189 reactions with no outer waters, ωB97M-V by Psi4 was 0.9 kJ/mol from the main method on average (1.3% of their free energies' mean size).", "runs": "The runs below include those on rival forms, whose warnings needn't apply to the forms that are used."}, "results": [{"model": "with 12 outer waters", "equation": "[HfF₃(OH)(H₂O)₂] + HF + H₂O ⇌ [HfF₄(H₂O)₄]", "known_error": "We found too few measured constants of this sort to check it. As a rough guide, this is the check of our binding constants. Against 553 binding constants that were measured, or follow from measured constants, ωB97M-V's values with 12 outer waters were 2.5 powers of ten off on average (50% of their mean size), with a mean error of +1.8.", "scatter": "Independent searches of one solute's outer waters scatter by about 6 kJ/mol, which here is a standard deviation of about 1.5 in the value.", "log₁₀ K of exchange": {"ωB97M-V": 5.9, "PBE0-D3(BJ)": 0.5, "r²SCAN-D4": 3.7, "CCSD(T)": 4.0}, "agreement": "The 4 methods agree in sign, and span 5.4, or 92% of ωB97M-V's value. They share the structures and the model of the water, whose errors aren't in that spread."}, {"model": "with no outer waters", "equation": "[HfF₃(OH)(H₂O)₂] + HF + H₂O ⇌ [HfF₄(H₂O)₄]", "known_error": "We found too few measured constants of this sort to check it. As a rough guide, this is the check of our binding constants. Against 553 binding constants that were measured, or follow from measured constants, ωB97M-V's values with no outer waters were 9.3 powers of ten off on average (185% of their mean size), with a mean error of +9.3.", "log₁₀ K of exchange": {"ωB97M-V": 5.7, "PBE0-D3(BJ)": 3.1, "r²SCAN-D4": 6.5, "LC-ωPBE-D3(BJ)": 3.5, "CCSD(T)": 3.8}, "agreement": "The 5 methods agree in sign, and span 3.4, or 60% of ωB97M-V's value. They share the structures and the model of the water, whose errors aren't in that spread.", "in_another_continuum": {"ωB97M-V in C-PCM": 7.0}}], "free_energy's_parts_kJ_per_mol": {"ωB97M-V energy in a vacuum": -200.8, "ωB97M-V SMD solvation": 78.7, "B3LYP-D4 nuclear motion, with spin and symmetry": 89.4, "total with no outer waters": -32.7, "ωB97M-V change to the model with outer waters": -0.8, "total with 12 outer waters": -33.5}, "species": [{"species": "[HfF₃(OH)(H₂O)₂]", "spin": "singlet", "coordination_number": 6, "shape": "octahedral", "opposite_each_other": ["F and H₂O", "F and H₂O", "F and OH"], "bonds_to_the_centre": [{"donor": "F", "B3LYP-D4_lengths_Å": [1.98, 1.981, 2.008], "ωB97M-V_bond_orders": [0.69, 0.69, 0.62]}, {"donor": "OH", "B3LYP-D4_lengths_Å": [1.994], "ωB97M-V_bond_orders": [0.84]}, {"donor": "H₂O", "B3LYP-D4_lengths_Å": [2.288, 2.289], "ωB97M-V_bond_orders": [0.33, 0.33]}], "ωB97M-V_charges_e": {"Hf": 1.84, "F, on average": -0.59, "H₂O, on average": 0.19, "OH": -0.47}, "most_positive_proton": {"on": "O", "ωB97M-V_charge_e": 0.445, "B3LYP-D4_bond_length_Å": 0.971}, "ωB97M-V_levels_eV": {"highest filled": -11.281, "lowest empty": 0.611}, "ωB97M-V_dipole_D": 15.21, "ωB97M-V_SMD_solvation_energy_kJ_per_mol": -173.8, "CCSD_T1_diagnostic": 0.015, "B3LYP-D4_zero_point_energy_kJ_per_mol": 169.8, "symmetry_number": 1, "searched": {"relaxations by the learned potential": 352, "constitutions ranked by DFT": 16, "forms that DFT began to relax": 9}, "other_forms": [{"form": "[HfF₃(OH)(H₂O)₄]", "spin": "singlet", "shape": "dodecahedral", "donors": {"F": 3, "H₂O": 4, "OH": 1}, "free_energy_above_it_with_no_outer_waters_kJ_per_mol": {"ωB97M-V": 34.1, "PBE0-D3(BJ)": 48.0, "r²SCAN-D4": 32.4, "LC-ωPBE-D3(BJ)": 49.3}}, {"form": "[HfF₃(OH)(H₂O)₃]", "spin": "singlet", "shape": "capped octahedral", "donors": {"F": 3, "H₂O": 3, "OH": 1}, "free_energy_above_it_with_no_outer_waters_kJ_per_mol": {"ωB97M-V": 28.6, "PBE0-D3(BJ)": 33.7, "r²SCAN-D4": 26.2, "LC-ωPBE-D3(BJ)": 36.0}}], "forms_compared_with_outer_waters": {"about": "Each is from its own search, and as DFT left it. Their free energies are by ωB97M-V and the learned potential's vibrations, and are unsure by about 10 kJ/mol. ", "forms": [{"form": "[HfF₃(OH)(H₂O)₂]", "spin": "singlet", "shape": "octahedral", "donors": {"F": 3, "H₂O": 2, "OH": 1}, "free_energy_kJ_per_mol": 0}, {"form": "[HfF₃(OH)(H₂O)₄]", "spin": "singlet", "shape": "dodecahedral", "donors": {"F": 3, "H₂O": 4, "OH": 1}, "free_energy_kJ_per_mol": 17}]}, "its_clusters_with_outer_waters": [{"hydrogen_bonds_given_to_the_outer_waters": 5, "hydrogen_bonds_taken_from_them": 4, "ωB97M-V_charge_on_them_e": 0.21, "B3LYP-D4_bonds_to_the_centre_Å": {"F": [2.012, 2.013, 2.042], "OH": [2.005], "H₂O": [2.203, 2.205]}, "ωB97M-V_chemical_potential_less_that_with_no_outer_waters_kJ_per_mol": -25.4}]}, {"species": "HF", "spin": "singlet", "most_positive_proton": {"on": "F", "ωB97M-V_charge_e": 0.511, "B3LYP-D4_bond_length_Å": 0.936}, "ωB97M-V_most_negative_donor's_charge_e": -0.51, "ωB97M-V_levels_eV": {"highest filled": -14.327, "lowest empty": 2.126}, "ωB97M-V_dipole_D": 2.17, "ωB97M-V_SMD_solvation_energy_kJ_per_mol": -17.9, "CCSD_T1_diagnostic": 0.01, "B3LYP-D4_zero_point_energy_kJ_per_mol": 23.4, "symmetry_number": 1, "searched": {"relaxations by the learned potential": 88, "constitutions ranked by DFT": 1, "forms that DFT began to relax": 1}, "its_clusters_with_outer_waters": [{"hydrogen_bonds_given_to_the_outer_waters": 1, "hydrogen_bonds_taken_from_them": 2, "ωB97M-V_charge_on_them_e": 0.17, "ωB97M-V_chemical_potential_less_that_with_no_outer_waters_kJ_per_mol": -12.1}, {"hydrogen_bonds_given_to_the_outer_waters": 1, "hydrogen_bonds_taken_from_them": 1, "ωB97M-V_charge_on_them_e": 0.16, "ωB97M-V_chemical_potential_less_that_with_no_outer_waters_kJ_per_mol": -9.1}, {"hydrogen_bonds_given_to_the_outer_waters": 1, "hydrogen_bonds_taken_from_them": 2, "ωB97M-V_charge_on_them_e": 0.17, "ωB97M-V_chemical_potential_less_that_with_no_outer_waters_kJ_per_mol": -8.6}]}, {"species": "[HfF₄(H₂O)₄]", "spin": "singlet", "coordination_number": 8, "shape": "dodecahedral", "bonds_to_the_centre": [{"donor": "F", "B3LYP-D4_lengths_Å": [2.015, 2.017, 2.017, 2.019], "ωB97M-V_bond_orders": [0.61, 0.61, 0.61, 0.61]}, {"donor": "H₂O", "B3LYP-D4_lengths_Å": [2.382, 2.383, 2.407, 2.407], "ωB97M-V_bond_orders": [0.28, 0.28, 0.27, 0.27]}], "ωB97M-V_charges_e": {"Hf": 1.83, "F, on average": -0.62, "H₂O, on average": 0.16}, "most_positive_proton": {"on": "O", "ωB97M-V_charge_e": 0.431, "B3LYP-D4_bond_length_Å": 0.971}, "ωB97M-V_levels_eV": {"highest filled": -11.89, "lowest empty": 0.645}, "ωB97M-V_dipole_D": 4.36, "ωB97M-V_SMD_solvation_energy_kJ_per_mol": -143.8, "CCSD_T1_diagnostic": 0.0136, "B3LYP-D4_zero_point_energy_kJ_per_mol": 278.4, "symmetry_number": 4, "searched": {"relaxations by the learned potential": 352, "constitutions ranked by DFT": 16, "forms that DFT began to relax": 9}, "other_forms": [{"form": "[HfF₄(H₂O)₂]", "spin": "singlet", "shape": "octahedral", "donors": {"F": 4, "H₂O": 2}, "free_energy_above_it_with_no_outer_waters_kJ_per_mol": {"ωB97M-V": -26.5, "PBE0-D3(BJ)": -40.1, "r²SCAN-D4": -24.0, "LC-ωPBE-D3(BJ)": -41.8}}, {"form": "[HfF₄(H₂O)₃]", "spin": "singlet", "shape": "capped trigonal prismatic", "donors": {"F": 4, "H₂O": 3}, "free_energy_above_it_with_no_outer_waters_kJ_per_mol": {"ωB97M-V": -11.1, "PBE0-D3(BJ)": -18.6, "r²SCAN-D4": -10.6, "LC-ωPBE-D3(BJ)": -18.8}}], "B3LYP-D4_harmonic_wavenumbers_cm⁻¹": "66 94 110 118 138 141 146 151 167 170 174 205 210 218 219 228 232 262 269 279 284 423 443 464 466 472 474 478 527 568 575 598 602 1560 1562 1570 1571 3747 3751 3752 3753 3825 3828 3830 3831", "B3LYP-D4_atoms_Å": "Hf 0.000 0.000 0.000; F -1.912 -0.587 0.276; F 1.757 -0.578 -0.801; F -0.522 1.589 -1.128; F 0.534 -0.538 1.869; O -0.895 1.669 1.487; O 1.626 1.659 0.534; O -0.034 -2.406 -0.069; O -0.580 -0.792 -2.171; H -1.196 1.320 2.341; H -1.647 2.163 1.122; H 1.325 2.246 1.248; H 2.475 1.295 0.831; H 0.784 -2.833 0.234; H -0.745 -2.780 0.475; H -1.377 -0.381 -2.542; H -0.738 -1.750 -2.193", "forms_compared_with_outer_waters": {"about": "Each is from its own search, and as DFT left it. Their free energies are by ωB97M-V and B3LYP-D4's vibrations, since the learned potential's were in doubt here.", "forms": [{"form": "[HfF₄(H₂O)₄]", "spin": "singlet", "shape": "dodecahedral", "donors": {"F": 4, "H₂O": 4}, "free_energy_kJ_per_mol": 0}, {"form": "[HfF₄(H₂O)₂]", "spin": "singlet", "shape": "octahedral", "donors": {"F": 4, "H₂O": 2}, "free_energy_kJ_per_mol": 8}]}, "its_clusters_with_outer_waters": [{"hydrogen_bonds_given_to_the_outer_waters": 5, "hydrogen_bonds_taken_from_them": 6, "ωB97M-V_charge_on_them_e": 0.11, "B3LYP-D4_bonds_to_the_centre_Å": {"F": [2.035, 2.039, 2.058, 2.059], "H₂O": [2.328, 2.331, 2.345, 2.356]}, "ωB97M-V_chemical_potential_less_that_with_no_outer_waters_kJ_per_mol": -27.1}], "the_first_cluster's_B3LYP-D4_atoms_Å": "Hf 0.000 0.000 0.000; F -1.742 -0.743 0.745; F 1.489 -0.375 -1.370; F -0.781 1.728 -0.800; F 1.181 -0.764 1.476; O -0.598 1.293 1.862; O 1.581 1.671 0.360; O 0.007 -2.327 -0.365; O -1.181 -0.550 -1.933; H 0.134 1.818 2.220; H -0.995 0.783 2.610; H 1.859 2.208 -0.437; H 2.406 1.364 0.794; H 0.879 -2.814 -0.282; H -0.611 -2.777 0.231; H -0.921 -0.105 -2.793; H -1.088 -1.503 -2.089; O 3.386 -2.757 -4.296; H 2.964 -1.862 -4.264; H 4.088 -2.681 -4.960; O 2.262 -3.717 -0.147; H 2.604 -3.689 0.759; H 3.024 -3.430 -0.720; O -0.559 4.296 0.264; H 0.394 4.468 0.291; H -0.623 3.366 -0.032; O 4.155 -0.224 -1.003; H 3.178 -0.270 -1.105; H 4.267 0.004 -0.058; O 4.337 -2.916 -1.692; H 4.397 -1.968 -1.432; H 4.037 -2.894 -2.632; O -2.006 -0.434 3.429; H -2.063 -0.825 2.532; H -1.502 -1.076 3.952; O 4.116 1.523 -3.109; H 4.959 1.825 -3.479; H 4.341 0.947 -2.337; O 2.168 -0.308 -3.976; H 2.875 0.371 -3.907; H 1.885 -0.417 -3.042; O -0.462 0.602 -4.253; H -0.408 1.549 -3.991; H 0.478 0.321 -4.326; O 3.629 0.314 1.696; H 2.838 -0.248 1.843; H 3.941 0.581 2.574; O 2.307 3.152 -1.754; H 1.498 3.213 -2.307; H 2.958 2.648 -2.294; O -0.180 3.076 -3.043; H -0.706 3.876 -3.191; H -0.528 2.671 -2.217"}], "run_times": ["a search by a learned potential (OrbMol-v2, with a cheap continuum), with single points by B3LYP-D4 in C-PCM water in PySCF, 4 runs (2 to 18 atoms): 18 to 326 s each on 8 vCPUs (AMD EPYC, Intel Xeon).", "relaxation of the likeliest forms by B3LYP-D4 in C-PCM water, in PySCF, 2 runs (17 to 18 atoms): 507 to 748 s each on 8 vCPUs (AMD EPYC).", "a search by a learned potential (OrbMol-v2, with a cheap continuum), with single points and forces by B3LYP-D4 in C-PCM water in PySCF, 2 runs (17 to 18 atoms): 265 to 273 s each on 8 vCPUs (AMD EPYC).", "relaxation of the likeliest forms by B3LYP-D4 in C-PCM water, in PySCF, 2 runs (2 to 3 atoms): 16 to 17 s each on 4 vCPUs (AMD EPYC).", "vibrations by B3LYP-D4 in C-PCM water, in PySCF, 4 runs (2 to 12 atoms): 5 to 419 s each on 4 vCPUs (AMD EPYC).", "def2-TZVPD single points in PySCF, in four functionals in SMD water, and in ωB97M-V also in C-PCM and a vacuum, 10 runs (2 to 18 atoms): 9 to 414 s each on 4 vCPUs (AMD EPYC, Intel Xeon).", "vibrations by B3LYP-D4 in C-PCM water, in PySCF, 4 runs (14 to 18 atoms): 173 to 300 s each on 16 vCPUs (AMD EPYC, Intel Xeon).", "a search of outer waters by a learned potential (OrbMol-v2, with a cheap continuum), 7 runs (38 to 54 atoms): 374 to 1,206 s each on 32 vCPUs (AMD EPYC, Intel Xeon).", "relaxation with outer waters by B3LYP-D4 in C-PCM water, in PySCF, 11 runs (38 to 54 atoms): 313 to 774 s each on 16 vCPUs (AMD EPYC, Intel Xeon).", "a search of outer waters by a learned potential (OrbMol-v2, with a cheap continuum), with a closed-shell stand-in for the centre, 4 runs (47 to 54 atoms): 1,320 to 1,548 s each on 32 vCPUs (AMD EPYC).", "def2-TZVPD single points in PySCF, in three functionals in SMD water, 4 runs (47 to 54 atoms): 687 to 1,307 s each on 16 vCPUs (AMD EPYC).", "vibrations with outer waters by B3LYP-D4 in C-PCM water, in PySCF, 9 runs (38 to 53 atoms): 856 to 2,312 s each on 32 vCPUs (AMD EPYC, Intel Xeon).", "def2-TZVPD single points in PySCF, in three functionals in SMD water, 3 runs (38 atoms): 551 to 857 s each on 8 vCPUs (AMD EPYC, Intel Xeon)."]}